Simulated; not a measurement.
{"series": "Capture at the levels of Lu_Hf–W_Hf in monoclinic HfO₂", "what_changes": "the charge", "about": "These values are gathered from the members' own records, and the series may have further members that aren't given here. A pair of members is compared in the methods that have both. The methods disagree on it if two put it in opposite orders, each by more than any stated margin, and it's otherwise too close to tell if one is within that margin. Signs are counted likewise. A percentage is null where the mean size is within the margin. Agreement between methods doesn't show that they're right.", "quantities": [{"quantity": "the level above the valence band, in eV", "methods_and_checks": ["DFT, in supercells of 120 to 224 sites, with the screened hybrid HSE06, r²SCAN with 1/ε∞ of exact exchange (DD-r²SCAN), the middle-range hybrid HISS and plain r²SCAN. Each has its own band edges and its own curves, along the line between the two charges' minima. A small v is a vacancy. HSE06's levels passed their lab check, missing 55 measured ones, mostly in Si, Ge and GaN, by 0.13 eV on average (10% of the gap), while HISS's and r²SCAN's failed it. HSE06's differences within a host missed by 0.14 eV, nearly their own mean size, its only three in oxides were about 0.4 eV too shallow, and no gate oxide or silicon nitride was checked."], "members": [{"member": "(+1/0)", "HSE06": 3.05, "DD-r²SCAN": 3.38, "HISS": 3.39, "r²SCAN": 2.45}, {"member": "(0/-1)", "HSE06": 3.73, "DD-r²SCAN": 4.03, "HISS": 4.16, "r²SCAN": 3.03}, {"member": "(-1/-2)", "note": "Its own record has further notes.", "HSE06": 5.23, "DD-r²SCAN": 5.6, "HISS": 5.8, "r²SCAN": 4.5}], "agreement": {"margin": 0.03, "all methods": {"on_each_member's_sign": {"agree": 3, "disagree": 0}, "on_each_pair's_order": {"agree": 3, "disagree": 0}}, "DD-r²SCAN against HSE06": {"on_each_member's_sign": {"agree": 3, "disagree": 0}, "on_each_pair's_order": {"agree": 3, "disagree": 0}, "mean_difference": 0.333, "mean_absolute_difference_as_percent_of_the_mean_size": 8.3, "mean_absolute_difference_in_changes_between_members_as_percent_of_their_mean_size": 3.2}, "HISS against HSE06": {"on_each_member's_sign": {"agree": 3, "disagree": 0}, "on_each_pair's_order": {"agree": 3, "disagree": 0}, "mean_difference": 0.447, "mean_absolute_difference_as_percent_of_the_mean_size": 11.2, "mean_absolute_difference_in_changes_between_members_as_percent_of_their_mean_size": 10.6}, "r²SCAN against HSE06": {"on_each_member's_sign": {"agree": 3, "disagree": 0}, "on_each_pair's_order": {"agree": 3, "disagree": 0}, "mean_difference": -0.677, "mean_absolute_difference_as_percent_of_the_mean_size": 16.9, "mean_absolute_difference_in_changes_between_members_as_percent_of_their_mean_size": 6.0}}}, {"quantity": "the mean of the two charges' relaxation energies, in eV", "methods_and_checks": ["DFT, in supercells of 120 to 224 sites, with the screened hybrid HSE06, r²SCAN with 1/ε∞ of exact exchange (DD-r²SCAN), the middle-range hybrid HISS and plain r²SCAN. Each has its own band edges and its own curves, along the line between the two charges' minima. A small v is a vacancy. These missed their lab check: 20 in HSE06, mostly in GaN, were too large by 0.17 eV on average (53% of their mean), as an offset and not a factor, though changes within a host were good to 28%."], "members": [{"member": "(+1/0)", "HSE06": 0.91, "DD-r²SCAN": 0.95, "HISS": 0.99, "r²SCAN": 0.84}, {"member": "(0/-1)", "HSE06": 0.96, "DD-r²SCAN": 1.01, "HISS": 1.05, "r²SCAN": 0.88}, {"member": "(-1/-2)", "note": "Its own record has further notes. HSE06's, DD-r²SCAN's and r²SCAN's rest on an extended curve.", "HSE06": 1.37, "DD-r²SCAN": 1.42, "HISS": 1.48, "r²SCAN": 1.24}], "agreement": {"margin": 0.03, "all methods": {"on_each_member's_sign": {"agree": 3, "disagree": 0}, "on_each_pair's_order": {"agree": 3, "disagree": 0}}, "DD-r²SCAN against HSE06": {"on_each_member's_sign": {"agree": 3, "disagree": 0}, "on_each_pair's_order": {"agree": 3, "disagree": 0}, "mean_difference": 0.0467, "mean_absolute_difference_as_percent_of_the_mean_size": 4.3, "mean_absolute_difference_in_changes_between_members_as_percent_of_their_mean_size": 2.2}, "HISS against HSE06": {"on_each_member's_sign": {"agree": 3, "disagree": 0}, "on_each_pair's_order": {"agree": 3, "disagree": 0}, "mean_difference": 0.0933, "mean_absolute_difference_as_percent_of_the_mean_size": 8.6, "mean_absolute_difference_in_changes_between_members_as_percent_of_their_mean_size": 6.5}, "r²SCAN against HSE06": {"on_each_member's_sign": {"agree": 3, "disagree": 0}, "on_each_pair's_order": {"agree": 3, "disagree": 0}, "mean_difference": -0.0933, "mean_absolute_difference_as_percent_of_the_mean_size": 8.6, "mean_absolute_difference_in_changes_between_members_as_percent_of_their_mean_size": 13.0}}}, {"quantity": "the classical barrier to capturing an electron, in eV, where the level is in the gap and the curves give one under 2.5", "methods_and_checks": ["DFT, in supercells of 120 to 224 sites, with the screened hybrid HSE06, r²SCAN with 1/ε∞ of exact exchange (DD-r²SCAN), the middle-range hybrid HISS and plain r²SCAN. Each has its own band edges and its own curves, along the line between the two charges' minima. A small v is a vacancy. These missed their lab check: half of 16 in HSE06 were 0.12 to 2.3 eV where the measured activation energy is under 0.09, so a high one doesn't show that the real capture is slow."], "members": [{"member": "(+1/0)", "note": "r²SCAN's rests on an extended curve."}, {"member": "(0/-1)", "note": "HSE06's rests on an extended curve."}, {"member": "(-1/-2)", "note": "Its own record has further notes. DD-r²SCAN's and r²SCAN's rest on an extended curve.", "DD-r²SCAN": 0.04}]}, {"quantity": "the classical barrier to capturing a hole, in eV, where the level is in the gap and the curves give one under 2.5", "methods_and_checks": ["DFT, in supercells of 120 to 224 sites, with the screened hybrid HSE06, r²SCAN with 1/ε∞ of exact exchange (DD-r²SCAN), the middle-range hybrid HISS and plain r²SCAN. Each has its own band edges and its own curves, along the line between the two charges' minima. A small v is a vacancy. These missed their lab check: half of 16 in HSE06 were 0.12 to 2.3 eV where the measured activation energy is under 0.09, so a high one doesn't show that the real capture is slow."], "members": [{"member": "(+1/0)"}, {"member": "(0/-1)", "note": "HSE06's and r²SCAN's rest on an extended curve."}, {"member": "(-1/-2)", "note": "Its own record has further notes. HSE06's is over 2.5."}]}]}